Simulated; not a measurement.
{"series": "Capture at the levels of S_O–Zr_Si in α-quartz SiO₂", "what_changes": "the charge", "about": "These values are gathered from the members' own records, and the series may have further members that aren't given here. A pair of members is compared in the methods that have both. The methods disagree on it if two put it in opposite orders, each by more than any stated margin, and it's otherwise too close to tell if one is within that margin. Signs are counted likewise. A percentage is null where the mean size is within the margin. Agreement between methods doesn't show that they're right.", "quantities": [{"quantity": "the level above the valence band, in eV", "methods_and_checks": ["DFT, in supercells of 120 to 224 sites, with the screened hybrid HSE06, r²SCAN with 1/ε∞ of exact exchange (DD-r²SCAN), the middle-range hybrid HISS and plain r²SCAN. Each has its own band edges and its own curves, along the line between the two charges' minima. A small v is a vacancy. HSE06's levels passed their lab check, missing 55 measured ones, mostly in Si, Ge and GaN, by 0.13 eV on average (10% of the gap), while HISS's and r²SCAN's failed it. HSE06's differences within a host missed by 0.14 eV, nearly their own mean size, its only three in oxides were about 0.4 eV too shallow, and no gate oxide or silicon nitride was checked."], "members": [{"member": "(+1/0)", "note": "Its own record has further notes. In S_O–Zr_Si(+1), Zr has left its site.", "HSE06": 2.23, "DD-r²SCAN": 3.98, "HISS": 2.98, "r²SCAN": 1.42}, {"member": "(0/-1)", "note": "Its own record has further notes.", "HSE06": 7.06, "DD-r²SCAN": 8.7, "HISS": 7.76, "r²SCAN": 6.16}, {"member": "(-1/-2)", "note": "Its own record has further notes. In S_O–Zr_Si(-2), S has left its site.", "HSE06": 7.09, "DD-r²SCAN": 9.21, "HISS": 8.07, "r²SCAN": 6.27}], "agreement": {"margin": 0.03, "all methods": {"on_each_member's_sign": {"agree": 3, "disagree": 0}, "on_each_pair's_order": {"disagree": 0}}, "DD-r²SCAN against HSE06": {"on_each_member's_sign": {"agree": 3, "disagree": 0}, "on_each_pair's_order": {"disagree": 0}, "mean_difference": 1.84, "mean_absolute_difference_as_percent_of_the_mean_size": 33.6, "mean_absolute_difference_in_changes_between_members_as_percent_of_their_mean_size": 9.9}, "HISS against HSE06": {"on_each_member's_sign": {"agree": 3, "disagree": 0}, "on_each_pair's_order": {"disagree": 0}, "mean_difference": 0.81, "mean_absolute_difference_as_percent_of_the_mean_size": 14.8, "mean_absolute_difference_in_changes_between_members_as_percent_of_their_mean_size": 5.8}, "r²SCAN against HSE06": {"on_each_member's_sign": {"agree": 3, "disagree": 0}, "on_each_pair's_order": {"disagree": 0}, "mean_difference": -0.843, "mean_absolute_difference_as_percent_of_the_mean_size": 15.4, "mean_absolute_difference_in_changes_between_members_as_percent_of_their_mean_size": 1.9}}}, {"quantity": "the mean of the two charges' relaxation energies, in eV", "methods_and_checks": ["DFT, in supercells of 120 to 224 sites, with the screened hybrid HSE06, r²SCAN with 1/ε∞ of exact exchange (DD-r²SCAN), the middle-range hybrid HISS and plain r²SCAN. Each has its own band edges and its own curves, along the line between the two charges' minima. A small v is a vacancy. These missed their lab check: 20 in HSE06, mostly in GaN, were too large by 0.17 eV on average (53% of their mean), as an offset and not a factor, though changes within a host were good to 28%."], "members": [{"member": "(+1/0)", "note": "Its own record has further notes. In S_O–Zr_Si(+1), Zr has left its site.", "HSE06": 1.5, "DD-r²SCAN": 1.63, "HISS": 1.61, "r²SCAN": 1.39}, {"member": "(0/-1)", "note": "Its own record has further notes. r²SCAN's rests on an extended curve.", "HSE06": 1.2, "DD-r²SCAN": 1.27, "HISS": 1.24, "r²SCAN": 1.19}, {"member": "(-1/-2)", "note": "Its own record has further notes. In S_O–Zr_Si(-2), S has left its site. In r²SCAN the relaxation energy of S_O–Zr_Si(-2) is from a calculated point that the curves leave out, where the carrier has partly spread.", "HSE06": 2.22, "DD-r²SCAN": 2.52, "HISS": 2.47, "r²SCAN": 2.01}], "agreement": {"margin": 0.03, "all methods": {"on_each_member's_sign": {"agree": 3, "disagree": 0}, "on_each_pair's_order": {"agree": 3, "disagree": 0}}, "DD-r²SCAN against HSE06": {"on_each_member's_sign": {"agree": 3, "disagree": 0}, "on_each_pair's_order": {"agree": 3, "disagree": 0}, "mean_difference": 0.167, "mean_absolute_difference_as_percent_of_the_mean_size": 10.2, "mean_absolute_difference_in_changes_between_members_as_percent_of_their_mean_size": 22.5}, "HISS against HSE06": {"on_each_member's_sign": {"agree": 3, "disagree": 0}, "on_each_pair's_order": {"agree": 3, "disagree": 0}, "mean_difference": 0.133, "mean_absolute_difference_as_percent_of_the_mean_size": 8.1, "mean_absolute_difference_in_changes_between_members_as_percent_of_their_mean_size": 20.6}, "r²SCAN against HSE06": {"on_each_member's_sign": {"agree": 3, "disagree": 0}, "on_each_pair's_order": {"agree": 3, "disagree": 0}, "mean_difference": -0.11, "mean_absolute_difference_as_percent_of_the_mean_size": 6.7, "mean_absolute_difference_in_changes_between_members_as_percent_of_their_mean_size": 19.6}}}, {"quantity": "the classical barrier to capturing an electron, in eV, where the level is in the gap and the curves give one under 2.5", "methods_and_checks": ["DFT, in supercells of 120 to 224 sites, with the screened hybrid HSE06, r²SCAN with 1/ε∞ of exact exchange (DD-r²SCAN), the middle-range hybrid HISS and plain r²SCAN. Each has its own band edges and its own curves, along the line between the two charges' minima. A small v is a vacancy. These missed their lab check: half of 16 in HSE06 were 0.12 to 2.3 eV where the measured activation energy is under 0.09, so a high one doesn't show that the real capture is slow."], "members": [{"member": "(+1/0)", "note": "Its own record has further notes. In S_O–Zr_Si(+1), Zr has left its site. HSE06's is over 2.5."}, {"member": "(0/-1)", "note": "Its own record has further notes.", "HSE06": 0.04, "HISS": 0.0}, {"member": "(-1/-2)", "note": "Its own record has further notes. In S_O–Zr_Si(-2), S has left its site."}]}]}